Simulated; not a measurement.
{"formula": "P2O5", "space_group": "Pnma", "property": "electric field gradients and quadrupole couplings", "method": {"name": "r²SCAN+rVV10", "program": "dft", "known_error": "In our tests on 74 crystals, 83 quadrupole couplings of various elements lay typically 10% from the measured ones, and within 25% four times in five, though small ones can be far off."}, "notes": ["The gradients are for atoms at rest. Vzz is the tensor's principal value of largest size. A coupling is the size of eQVzz/h, for the isotope's tabulated quadrupole moment Q (Stone, IAEA, INDC(NDS)-0833, 2021). A site's number counts its element's sites in the structure's order.", "The remaining notes are on the crystal's structure and ground state.", "The gap in r²SCAN+rVV10 is typically 20 to 30% too narrow, by our tests."], "structure": {"cell": {"a": 9.1, "b": 4.899, "c": 7.108}, "sites": [["P", "4c", 0.0943, 0.25, 0.1581], ["P", "4c", 0.2619, 0.25, 0.7972], ["O", "4c", 0.1425, 0.25, 0.6635], ["O", "4c", 0.2257, 0.25, 0.0146], ["O", "4c", 0.4443, 0.25, 0.4133], ["O", "8d", 0.1299, 0.0017, 0.2905]], "relaxed_in": "r²SCAN+rVV10", "starting_structure": "a measured one from the Crystallography Open Database"}, "values": {"sites": {"P1": {"Vzz_1e21_V_per_m2": -7.33, "asymmetry": 0.19}, "P2": {"Vzz_1e21_V_per_m2": -6.56, "asymmetry": 0.05}, "O1": {"Vzz_1e21_V_per_m2": 7.01, "asymmetry": 0.15, "Vzz_axis": "towards a neighbouring P", "isotope": "17O", "quadrupole_coupling_size_MHz": 4.34, "highest_NQR_line_MHz": 1.3}, "O2": {"Vzz_1e21_V_per_m2": 15.0, "asymmetry": 0.26, "Vzz_axis": "at 18° to its shortest bond (to P)", "isotope": "17O", "quadrupole_coupling_size_MHz": 9.27, "highest_NQR_line_MHz": 2.75}, "O3": {"Vzz_1e21_V_per_m2": 8.16, "asymmetry": 0.18, "Vzz_axis": "towards a neighbouring P", "isotope": "17O", "quadrupole_coupling_size_MHz": 5.05, "highest_NQR_line_MHz": 1.51}, "O4": {"Vzz_1e21_V_per_m2": 15.0, "asymmetry": 0.28, "Vzz_axis": "at 20° to its shortest bond (to P)", "isotope": "17O", "quadrupole_coupling_size_MHz": 9.27, "highest_NQR_line_MHz": 2.74}}}, "ground_state": {"method": "r²SCAN+rVV10", "program": "dft", "energy_above_hull_meV_per_atom": 0, "magnetic_order": "none"}, "notes_on_the_results": {"notes": ["By Löwdin's projections, O2's p orbital along the axis of Vzz holds 1.47 electrons, and the two across it 1.81 each on average; O3's p orbital along the axis of Vzz holds 1.57 electrons, and the two across it 1.74 each on average; O4's p orbital along the axis of Vzz holds 1.47 electrons, and the two across it 1.81 each on average. These counts move charge from anions to cations, so they compare only between sites with like neighbours, and to about 0.03 electron. In our tests such counts followed large changes of a gradient, but not always those of about 10%."]}, "run_times": {"this_property": ["r²SCAN+rVV10 single point with electric field gradients (28 atoms, 120 k-points): 6 s on 16 vCPUs (AMD EPYC).", "r²SCAN+rVV10 single point (28 atoms, 120 k-points): 13 s on 16 vCPUs (AMD EPYC).", "Together these used 5.1 vCPU-minutes."]}}